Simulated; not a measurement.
{"molecule": "Ta(NtBu)F2", "what": "The cross section and rate for the ionisation of (tert-butylimido)difluorotantalum by electrons, with its polarisability, in the gas", "formula": "C4H9F2NTa", "ligands": {"NtBu": "tert-butylimido"}, "about": "Each species is calculated as one molecule in vacuum, in its lowest form found. Molecules are chosen to fill series, and some have never been made.", "series": ["The ions of M(NtBu)F2, in the gas", "The ions of Ta(NtBu)X2, in the gas", "The ions of Ta(NtBu)Fₙ, in the gas"], "method": {"structure": "The lowest form found of the neutral, a doublet, from starts that the learned potential OrbMol-v2 proposed. It was relaxed in ωB97X-D3(BJ), in PySCF.", "cross_section": "The binary-encounter-Bethe (BEB) model of Kim and Rudd (Phys. Rev. A 50, 3954), a formula with no fitted constant, on the binding and kinetic energies of Hartree–Fock orbitals from PySCF 2.15.1. Those are in def2-TZVP. The level with the largest share (100%) of the orbital that ωB97X-D3(BJ)'s ion lacks is moved to ωB97M-V's vertical ionisation energy, as is any that lies above that, and the others keep Hartree–Fock's energies, which are often too deep. The rates depend strongly on those levels, so they're rougher than the peak. It's the total over all the ions that a collision gives, but leaves out excitation followed by autoionisation. Orbitals of like energies are listed together. Atoms beyond Ne have that basis uncontracted, and SBKJC core potentials, after Huo and Kim (Chem. Phys. Lett. 319, 576). Ionisation from those cores is left out.", "on_G₀W₀'s_levels": "The same sum, on ωB97X-D3(BJ)'s orbitals in that basis, with their binding energies from PySCF's G₀W₀ (density-fitted, by analytic continuation), and with no level moved. Each estimates a band of the photoelectron spectrum, without spin–orbit coupling, though beyond about 20 eV a real band often breaks up into satellites. Levels that DFT puts deeper than 40 eV only keep DFT's energies, and are marked so. A level's make-up is Löwdin's, in the free atoms' orbitals. Each spin has levels of its own, which only roughly stand for the ion's multiplets.", "dipole_and_polarisability": "ωB97M-V without its VV10 term, in PySCF, with all electrons in x2c-TZVPPall and diffuse functions. The polarisability is the electronic part alone, from the dipole in small static fields."}, "checks_against_measurements": ["On 1 measured peak cross section of a transition metal's compound, BEB on Hartree–Fock's levels is off by 0.30 Å² (2.0%), but that is too few to judge. BEB on G₀W₀'s levels is off by 9.7%.", "The rates, and the cross sections away from the peak, aren't checked.", "On 23 measured first photoelectron bands of transition metals' compounds (mostly closed shells), G₀W₀ is off by a mean of 0.25 eV (2.6%) and at most 0.7 eV, which passes the limit of 5% that was set beforehand. Their deeper levels aren't checked.", "On 16 measured polarisabilities (of hydrides, halides, three metallocenes and OsO4), ωB97M-V is off by a mean of 0.31 Å³ (3.6%), which passes the limit of 6% that was set beforehand, as do its trends. It had no case like this one, so this counts as unchecked."], "vertical_ionisation_energy_eV": {"ωB97M-V": 8.35, "PBE0-D3(BJ)": 8.38, "r²SCAN-D4": 8.41, "B2GP-PLYP-D3(BJ)": 8.28}, "Hartree–Fock_orbitals_[binding_eV,kinetic_eV,electrons]": [[9.7, 30.0, 1, "moved to the ionisation energy"], [10.2, 37.1, 1], [10.2, 43.2, 1], [10.7, 44.4, 1], [11.1, 41.8, 1], [13.1, 33.4, 3], [13.3, 33.2, 1], [13.7, 40.6, 2], [14.0, 28.4, 2], [14.9, 27.0, 4], [16.5, 27.6, 4], [16.7, 46.5, 2], [17.1, 81.9, 4], [17.5, 78.1, 2], [17.6, 64.9, 2], [18.1, 78.2, 2], [18.7, 79.4, 2], [20.0, 42.6, 2], [25.4, 34.8, 4], [26.3, 47.6, 1], [27.0, 47.3, 1], [31.5, 42.9, 2], [41.5, 105.5, 3], [42.1, 105.0, 1], [49.2, 47.8, 1], [51.2, 47.1, 4], [51.8, 45.8, 1], [89.5, 35.9, 2], [305.6, 435.9, 8], [422.9, 601.9, 2], [714.9, 1013.4, 4]], "BEB_cross_section_Å²": {"10 eV": 0.178, "12 eV": 0.686, "15 eV": 1.92, "20 eV": 5.39, "30 eV": 11.2, "50 eV": 16.3, "70 eV": 17.7, "100 eV": 17.7, "200 eV": 14.7, "500 eV": 8.92, "1000 eV": 5.49}, "its_peak": {"eV": 83, "Å²": 17.9}, "BEB_rate_coefficient_for_Maxwellian_electrons_m³_per_s": {"kT = 2 eV": {"value": 3.9e-16, "with_the_methods'_highest_and_lowest_ionisation_energies": [3.8e-16, 4e-16]}, "kT = 3 eV": {"value": 3e-15, "with_the_methods'_highest_and_lowest_ionisation_energies": [3e-15, 3.1e-15]}, "kT = 5 eV": {"value": 2e-14, "with_the_methods'_highest_and_lowest_ionisation_energies": [2e-14, 2e-14]}, "kT = 10 eV": {"value": 1.1e-13, "with_the_methods'_highest_and_lowest_ionisation_energies": [1.1e-13, 1.1e-13]}}, "on_G₀W₀'s_levels": {"G₀W₀_levels_[binding_eV,kinetic_eV,electrons,make-up]": [[8.4, 29.0, 1, "62% Ta 5d, 36% Ta 6s"], [9.5, 47.0, 2, "58% N 2p"], [9.9, 41.4, 2, "48% N 2p, 26% Ta 5d"], [12.3, 34.1, 4, "62% C 2p, 27% H 1s"], [12.6, 43.7, 2, "40% C 2p, 26% N 2p"], [13.2, 29.1, 2, "57% C 2p, 41% H 1s"], [14.0, 28.0, 4, "58% C 2p, 34% H 1s"], [14.8, 82.8, 4, "96% F 2p"], [14.9, 72.9, 2, "78% F 2p"], [15.2, 77.6, 2, "88% F 2p"], [15.3, 28.0, 2, "64% C 2p, 24% H 1s"], [15.3, 38.4, 2, "55% C 2p, 20% H 1s"], [15.8, 38.8, 2, "44% C 2p"], [15.8, 67.1, 2, "64% F 2p"], [16.3, 79.6, 2, "86% F 2p"], [17.9, 43.1, 2, "26% C 2p, 21% H 1s"], [22.4, 35.6, 4, "47% C 2s, 32% H 1s"], [23.0, 48.2, 2, "32% N 2s, 24% C 2s"], [26.7, 42.9, 2, "47% C 2s, 23% N 2s"], [35.5, 107.9, 3, "90% F 2s"], [36.2, 106.2, 1, "88% F 2s"], [45.8, 46.5, 3, "97% Ta 5p", "DFT's"], [46.3, 46.4, 3, "94% Ta 5p", "DFT's"], [80.3, 36.4, 2, "97% Ta 5s", "DFT's"], [279.7, 435.5, 8, "99% C 1s", "DFT's"], [391.7, 601.3, 2, "100% N 1s", "DFT's"], [673.4, 1012.9, 4, "100% F 1s", "DFT's"]], "BEB_cross_section_Å²": {"10 eV": 0.232, "12 eV": 0.914, "15 eV": 2.66, "20 eV": 7.13, "30 eV": 13.6, "50 eV": 19.1, "70 eV": 20.6, "100 eV": 20.4, "200 eV": 16.6, "500 eV": 10.0, "1000 eV": 6.15}, "its_peak": {"eV": 80, "Å²": 20.7}, "BEB_rate_coefficient_for_Maxwellian_electrons_m³_per_s": {"kT = 2 eV": 5.3e-16, "kT = 3 eV": 4.1e-15, "kT = 5 eV": 2.6e-14, "kT = 10 eV": 1.4e-13}, "agreement": "Its first level, at 8.40 eV, is 1% above ωB97M-V's vertical ionisation energy. Its peak is 15% above that on Hartree–Fock's levels, and its rate at kT = 3 eV is 34% above theirs."}, "in_ωB97M-V": {"dipole_moment_D": 0.84, "mean_polarisability_Å³": 15.2}, "atoms_in_ωB97X-D3(BJ)_Å": "Ta 0.000 0.000 0.000; C 0.523 3.891 -0.458; C -0.716 3.029 -0.740; C -1.898 3.497 0.120; C -1.079 3.093 -2.230; N -0.396 1.660 -0.404; H 0.323 4.946 -0.703; H 0.802 3.827 0.605; H 1.377 3.547 -1.062; H -2.780 2.863 -0.063; H -2.164 4.541 -0.115; H -1.644 3.433 1.189; H -0.236 2.745 -2.846; H -1.950 2.453 -2.441; H -1.327 4.126 -2.526; F -0.796 -0.646 1.600; F 1.179 -0.857 -1.218", "run_times": ["ωB97X-D3(BJ) relaxations of a neutral species, with its vibrations, and its single points in four functionals and with spin–orbit coupling, and its ions at that structure, its Hartree–Fock orbitals and its dipole in small fields, in PySCF (17 atoms): 2,127 s on 8 vCPUs (AMD EPYC).", "ωB97X-D3(BJ) single points of a neutral and its cation, with the neutral's Hartree–Fock orbitals and G0W0 levels, in PySCF (17 atoms): 233 s on 8 vCPUs (AMD EPYC)."]}